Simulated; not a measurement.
{"formula": "Rb3LaPm2Te6", "space_group": "C2/m", "property": "refractive index and optical absorption", "method": {"name": "r²SCAN+rVV10 by independent particles, moved to HSE06's gap, without excitons, local fields, phonons or spin–orbit coupling", "program": "our DFT code", "known_error": "We have no test with 4f electrons held in the core, and in our tests on 54 other crystals with direct gaps over 1.2 eV, it missed the refractive index measured below the gap by 3% on average."}, "notes": ["If p, d or f levels of Te form a band edge, spin–orbit coupling mixes them, which can brighten a weak or forbidden transition, though not one that parity forbids, and can shrink the spread between polarisations. The 4f electrons of Pm are held in the core, so every transition from or to them is missing, and the real crystal can absorb light below these onsets. r²SCAN+rVV10 misplaces the f levels of La, so the transitions from or to them are unreliable.", "Spin–orbit coupling, which is left out, may lower the onsets.", "The onsets share the error of HSE06's gap. In our tests on six semiconductors with 4f electrons in the core, HSE06's gap was narrower than the measured one, mostly an edge of absorption, by 0.35 eV on average and by up to 0.6.", "Coordinates of k are in the reciprocal axes of the conventional cell.", "The remaining notes are on the crystal's structure and ground state.", "Pm is calculated as trivalent, with its 4f electrons held in the core, so their moment and levels are left out. Its PAW file is pslibrary's, regenerated with an added f projector that was set by agreement with VASP.", "The ground state leaves out spin–orbit coupling, which may narrow its gap.", "The gap in r²SCAN+rVV10 is typically 20 to 30% too narrow, by our tests."], "structure": {"cell": {"a": 8.009, "b": 13.872, "c": 8.85, "beta": 107.56}, "sites": [["Rb", "2a", 0, 0, 0], ["Rb", "4g", 0, 0.3349, 0], ["La", "2d", 0, 0.5, 0.5], ["Pm", "4h", 0, 0.1669, 0.5], ["Te", "4i", 0.2302, 0, 0.7075], ["Te", "8j", 0.2389, 0.3306, 0.7081]], "relaxed_in": "r²SCAN+rVV10", "starting_structure": "a calculated one from the Alexandria database"}, "values": {"refractive_index_at_long_wavelengths": 2.46, "electronic_permittivity": 6.03, "refractive_index_at_589_nm": 2.76, "refractive_index_at_589_nm_by_polarisation": {"perpendicular to the ab plane": 2.57, "along b": 2.86, "along a": 2.86}, "birefringence_at_long_wavelengths": 0.159, "birefringence_at_589_nm": 0.287, "abbe_number": null, "onset_of_direct_absorption_at_1_per_μm_eV": 2.69, "onset_above_band_gap_eV": 0.67, "onset_of_direct_absorption_at_10_per_μm_eV": 2.82, "direct_absorption_at_589_nm_per_μm": 0, "efficiency_of_an_ideal_solar_cell_0.5_μm_thick_by_direct_absorption_percent": 6.5}, "ground_state": {"method": "r²SCAN+rVV10", "program": "our DFT code", "energy_above_hull_meV_per_atom": 1, "magnetic_order_without_4f_moments": "none"}, "notes_on_the_results": {"notes": ["Every transition is moved up by 0.39 eV, which makes the least direct gap 2.52 eV, as in HSE06. The band gap in HSE06 is 2.02 eV, and without phonons nothing is absorbed between the two.", "The transition across r²SCAN+rVV10's least direct gap, at a point near k = (0, 0.84, 0), is forbidden or nearly so: its Kane energy 2|p|²/m is under 0.01 eV. The first transition at that point whose mean Kane energy is 1 eV or more lies 0.34 eV higher.", "Some polarisation reaches 1 per μm at 2.69 eV, and at 2.79 eV all of them do, a spread of 0.10 eV. The first polarisation lies along a and the last perpendicular to the ab plane, 88° apart.", "Up to 10 eV, the mean ε₂, smoothed by 0.1 eV, has peaks of 10 at 3.1 eV and 8.5 at 5.7 eV.", "The mean index rises by 0.4169 from 656 to 486 nm, for an Abbe number of 4.2, which doesn't count, since the crystal absorbs at or near those wavelengths.", "Sunlight (AM1.5G) offers 14.1 mA/cm² above the band gap of 2.02 eV, of which a film 500 nm thick on a mirror, with no reflection at its front, absorbs 4.2 by direct transitions. With only the radiative loss of a perfect absorber with that gap, a film's efficiency would be 6.5%. With so indirect a gap a real film also absorbs with a phonon's help, as silicon does, and could be far more efficient."]}, "run_times": {"this_property": ["Our DFT code, HSE06 single point with band energies (12 atoms, 3×3×3 k-mesh, bands at 8 k-points): 6.6 min on 16 vCPUs (Intel Xeon).", "Our DFT code, r²SCAN+rVV10 single point with independent-particle optics (12 atoms, 36 k-points, 179 bands, k·p interpolation between the k-points): 2.3 min on 4 vCPUs (Intel Xeon).", "Our DFT code, r²SCAN+rVV10 single point with independent-particle optics (12 atoms, 36 k-points, 1 k-point for the optics, 48 empty bands): 67 s on 4 vCPUs (Intel Xeon).", "Together these used 2.0 vCPU-hours."]}}